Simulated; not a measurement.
{"formula": "EuTe", "space_group": "Fm-3m", "property": "the optical frequencies, with the atoms that move in each", "method": {"name": "lattice dynamics at Γ, starting from the crystal as relaxed in vdW-DF-cx", "program": "VASP 6.6.1", "run_in": "vdW-DF-cx", "as_run": ["VASP calculated the vibrations at Γ from displacements in vdW-DF-cx, for the relaxed crystal, in its magnetic order."], "in_general": "The harmonic frequencies at the zone centre of the primitive cell are calculated in the ground state's own method and magnetic order, for a metal or an insulator. They leave out the longitudinal shift, anharmonicity and the rest of the zone, so they can't show that a crystal is stable. Against 15 or more crystals' measurements, r²SCAN's and HSE06's highest frequency was typically 2 or 3% off, more if soft. Our DFT code gives the force constants, or VASP the forces on displaced atoms, from which our own scripts take them. The scripts impose the crystal's symmetry and the acoustic sum rule, and find the modes.", "caveats": ["The ground state's runs didn't search the filling of the open d or f shell, so a state of lower energy, perhaps with a gap, may have been missed."]}, "notes": ["VASP calculated the vibrations at Γ from displacements in vdW-DF-cx, for the relaxed crystal, in its magnetic order."], "values": {"lowest_optical_vibration_at_Γ_in_cm⁻¹": 123, "highest_vibration_at_Γ_without_the_longitudinal_shift_in_cm⁻¹": 123}, "structure": {"cell": {"a": 6.415}, "sites": [["Eu", "4a", 0, 0, 0], ["Te", "4b", 0.5, 0.5, 0.5]], "relaxed_in": "vdW-DF-cx", "starting_structure": "a measured one from the Crystallography Open Database"}, "notes_on_the_results": {"notes": ["Optical vibrations at Γ in cm⁻¹: 123 (×3). Its kinetic energy is 54% Te and 46% Eu.", "Each element's frequency in cm⁻¹, if one of its atoms moved in every primitive cell, all in step, with the other atoms held, as a root mean square over sites and directions: Eu 83 and Te 91. The root mean square of all the frequencies at Γ, with the three acoustic ones as zero, is 87 cm⁻¹."]}, "run_times": {"this_calculation": ["VASP, vdW-DF-cx forces in one displaced cell for Γ phonons, 2 runs (2 atoms, 15×15×15 k-mesh, spin-polarised): 3.5 min each on 16 vCPUs."]}}